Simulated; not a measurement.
{"formula": "BaC2S2O6F6", "space_group": "C2/c", "property": "Seebeck coefficient against doping and temperature", "of": {"carriers": "electrons"}, "method": {"name": "Boltzmann equation at a constant relaxation time, on r²SCAN's bands with spin–orbit coupling and without rVV10", "program": "The DFT code and BoltzTraP2 26.3.1", "known_error": "In our only tests with gaps over 1 eV in r²SCAN, on three oxides and TiCoSb, whose gaps reach 2.2 eV, it fell short of all 14 measured coefficients, typically by a third. Our checks add no k-points between the lines that a note describes, so a value can occasionally be off by several times what they show, above all where many bands cross near an edge, as in a supercell."}, "notes": ["Each mass is that of one parabolic band with as many electrons and the same conductivity or Seebeck coefficient.", "The values without an axis are for grains of all orientations side by side. In so low a symmetry the axes are the conductivity's principal ones, which are found anew at each doping and temperature.", "While one sign of carrier conducts, the coefficient depends on how the relaxation time changes with energy, and not on its length. The second set of values has scattering in proportion to the density of states, which in doped crystals missed measurements by more, nearly always falling short, and sometimes had the wrong sign.", "The highest power factor is sought among the dopings of 10¹⁷ to 10²¹ per cm³ that give the coefficient the carriers' own sign, and leave the Fermi level within 0.5 eV of the gap.", "Doping only moves the Fermi level in the static crystal's bands, which is crude at 10²¹ per cm³. Phonon drag and polarons are left out, and whether the crystal can be so doped or so heated isn't calculated.", "The remaining notes are on the crystal's structure and ground state.", "The gap in r²SCAN+rVV10 is typically 20 to 30% too narrow, by our tests."], "caution": "The crystal's structure or ground state is in some doubt; see the notes after the results.", "values": {"net_doping_per_cm3": [1e+18, 1e+19, 1e+20, 1e+21], "seebeck_coefficient_microvolt_per_K": {"300 K": [-664, -466, -272, -98], "600 K": [-734, -536, -338, -142], "900 K": [-762, -564, -365, -164]}, "seebeck_coefficient_with_scattering_by_density_of_states_microvolt_per_K": {"300 K": [-620, -422, -232, -98], "600 K": [-727, -529, -333, -154], "900 K": [-764, -566, -368, -171]}, "seebeck_coefficient_by_axis_microvolt_per_K": {"best conducting": {"300 K": [-688, -490, -296, -117], "600 K": [-753, -555, -357, -155], "900 K": [-774, -576, -377, -172]}, "second": {"300 K": [-648, -450, -254, -69], "600 K": [-708, -510, -312, -117], "900 K": [-742, -544, -345, -149]}, "third": {"300 K": [-608, -410, -213, -32], "600 K": [-667, -468, -270, -72], "900 K": [-708, -510, -312, -123]}}, "conductivity_over_relaxation_time_1e18_per_ohm_m_s": {"300 K": [0.01, 0.1, 0.99, 8.8], "600 K": [0.0089, 0.089, 0.88, 8.2], "900 K": [0.0081, 0.081, 0.8, 7.6]}, "conductivity_over_relaxation_time_by_axis_1e18_per_ohm_m_s": {"best conducting": {"300 K": [0.016, 0.16, 1.6, 17], "600 K": [0.017, 0.17, 1.7, 17], "900 K": [0.016, 0.16, 1.6, 16]}, "second": {"300 K": [0.011, 0.11, 1.1, 8.1], "600 K": [0.0082, 0.082, 0.8, 6.6], "900 K": [0.0067, 0.067, 0.66, 5.8]}, "third": {"300 K": [0.0033, 0.032, 0.3, 1.4], "600 K": [0.0017, 0.017, 0.16, 1.0], "900 K": [0.0012, 0.012, 0.11, 0.81]}}, "fermi_level_above_the_conduction_band_bottom_eV": {"300 K": [-0.14, -0.08, -0.01, 0.08], "600 K": [-0.33, -0.21, -0.09, 0.06], "900 K": [-0.53, -0.35, -0.17, 0.04]}, "conductivity_mass_in_electron_masses": {"300 K": [2.8, 2.8, 2.9, 3.2], "600 K": [3.2, 3.2, 3.2, 3.4], "900 K": [3.5, 3.5, 3.5, 3.7]}, "seebeck_mass_in_electron_masses": {"300 K": [3.8, 3.8, 3.8, 3.5], "600 K": [3.2, 3.2, 3.2, 2.8], "900 K": [2.7, 2.7, 2.6, 2.3]}, "highest_power_factor_over_relaxation_time_1e10_W_per_m_K2_s": {"300 K": 10, "600 K": 17, "900 K": 21}, "doping_at_that_power_factor_per_cm3": {"300 K": 4e+20, "600 K": 7e+20, "900 K": 8e+20}, "seebeck_coefficient_at_that_power_factor_microvolt_per_K": {"300 K": -156, "600 K": -178, "900 K": -185}, "gap_of_these_bands_eV": 7.34}, "structure": {"cell": {"a": 21.574, "b": 4.755, "c": 9.532, "beta": 108.65}, "sites": [["Ba", "4e", 0, 0.0568, 0.25], ["C", "8f", 0.1706, 0.3321, 0.5618], ["S", "8f", 0.0896, 0.4883, 0.5377], ["O", "8f", 0.05, 0.2455, 0.5509], ["O", "8f", 0.0695, 0.4091, 0.885], ["O", "8f", 0.0992, 0.3003, 0.1509], ["F", "8f", 0.1622, 0.1147, 0.4681], ["F", "8f", 0.1976, 0.2405, 0.6994], ["F", "8f", 0.2098, 0.4807, 0.0301]], "relaxed_in": "r²SCAN+rVV10", "starting_structure": "a measured one from the Crystallography Open Database"}, "ground_state": {"method": "r²SCAN+rVV10", "program": "dft", "energy_above_hull_meV_per_atom": 118, "magnetic_order": "none"}, "notes_on_the_results": {"notes": ["The bands have a gap of 7.34 eV, against a gap of 7.34 eV without spin–orbit coupling.", "Within 0.3 eV of their bottom, the conduction bands have minima at a point near k = (0, 0.07, 0) (2 valleys) and at Γ (one valley, 0.04 eV higher). Here k is in the reciprocal axes of the conventional cell. Valleys with a barrier of under 15 meV between them count as one. Where two bands cross, the interpolation can make the crossing look like a valley.", "The sums count the calculated bands' states within 1.2 eV of the band edges, with BoltzTraP2's limit on the Fermi function's argument (fd._FD_XMAX) set to 60. For the second set, our script finds the mean squared velocity at each energy in bins of 0.005 meV, on up to eight randomly shifted k-meshes.", "BoltzTraP2 interpolated the bands from 694 k-points that symmetry leaves distinct, and misses further points near the edges by about 1 meV. The crystal's lattice planes lie up to 10.2 Å apart, so each k-point near a band edge was put on a line of 16 across the zone, at right angles to those planes. As a check, the sums were repeated with lines of half as many, and with a Fourier series that is smoother from one line to the next, each time with other random shifts. That changes the given tables of Seebeck coefficients and conductivities by 2% or less, with a coefficient's size taken as at least 86 μV/K and at most 500.", "The remaining notes are on the crystal's structure and ground state.", "The crystal's relaxation moved far from the starting structure.", "Its volume ends 9% smaller than in the measured structure from which it began. The calculation leaves out thermal and zero-point expansion."]}, "run_times": {"this_property": ["r²SCAN single point (34 atoms, 24 k-points): 16 s on 4 vCPUs (AMD EPYC).", "r²SCAN single point (34 atoms, 96 k-points): 17 s on 16 vCPUs (AMD EPYC).", "r²SCAN single point with band energies, 3 runs (34 atoms, 24 k-points): from 13 s (bands at 30 k-points) to 26 s (bands at 74 k-points) on 16 vCPUs (AMD EPYC), summing to 55 s.", "r²SCAN+SOC single point with band energies, 3 runs (34 atoms, 24 k-points): from 35 s (bands at 33 k-points) to 2.0 min (bands at 125 k-points) on 16 vCPUs (AMD EPYC), summing to 3.2 min.", "r²SCAN+SOC single point with band energies, 3 runs (34 atoms, 24 k-points, bands at 177 k-points): 2.9 to 10 min each on 16 vCPUs (Intel Xeon), summing to 18 min.", "BoltzTraP2, band interpolation and Boltzmann transport, 3 runs (34 atoms, 22 bands): from 34 s (357 irreducible k-points) to 46 s (694 irreducible k-points) on 4 vCPUs (Intel Xeon), summing to 1.9 min.", "BoltzTraP2, band interpolation and search for valleys (34 atoms, 22 bands, 169 irreducible k-points): 3 s on 4 vCPUs (AMD EPYC).", "Together these used 6.2 vCPU-hours."]}}